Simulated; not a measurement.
{"material": "La on InAs(110)", "family": "semiconductors under one contact", "design": {"semiconductor": "InAs", "face": "(110)", "contact": "La"}, "name": "La on InAs(110)", "semiconductor": "InAs", "semiconductor_face": "(110)", "contact": "La", "contact_structure": "fcc", "contact_space_group": "Fm-3m", "spin": "none, so any magnetic order is left out", "terminating_element": null, "segregated_element": null, "method": "Periodic cells of alternating semiconductor and contact, each with two interfaces and its own orientation of the contact, which takes the strain. The learned potential PET-MAD chose each cell's endings and arrangement. Our DFT code then relaxed all but the semiconductor's middle in r²SCAN (PAW, 480 eV). A barrier joins r²SCAN's Fermi level to the bulk's HSE06 band edges through the electrostatic potential in that middle, with spin–orbit coupling in the valence edge. It and the interface energy are means of the cell's two interfaces. The interface energy is against the bulk semiconductor and the strained contact, whose strain energy is the learned potential's, at the chemical potentials given, which are in the middle of any range that is left free, and against the pure element for any added atoms. That with no reservoir has each cell at the potentials that favour it least, of those that the two crystals allow. A relaxation has settled once its forces are under 0.12 eV/Å and the next step promises under 0.03 eV, or once they are under 0.35 eV/Å and two steps have gained under 0.03 eV.", "check_against_measurements": {"summary": "The calculated electron barriers were compared with 84 published values, for cleanly laid metals and a few silicides on 16 semiconductors, and their difference between two semiconductors under one contact was 0.42 eV off (root mean square), or 0.38 eV without two partly finished cases. Diamond, SiC, GaN and ZnO were then set aside, as their barriers had been 0.6 to 1.2 eV off in separate checks of changing the contact, and on the other eleven it was 0.30 eV off, against 0.58 eV for predicting none, with barriers that were 0.16 eV too low on average, and nearly 0.4 eV on ZnS, ZnTe and CdTe. The difference between two contacts on one III–V crystal was worse than predicting none, and so was that between two nitrides or other such compounds on Si or Ge. On Ge, counting a later comparison, six of the seven contacts that were calculated under 0.35 eV measure 0.49 to 0.60. The ordered alloys, InAs, GaSb, AlSb, AlP, BP, BAs, BeTe, CdSe, the polar faces of CdS, compound contacts on any of these but Si and Ge, hole barriers, interface energies and the effect of changing the face are unchecked.", "properties": {"electron barrier": {"bar": "missed, with an error in a change of 0.42 eV, against a bar of 0.40 and 1.50 for predicting no change, once two partly finished cases are counted", "least_change_taken_as_resolved": "0.45 eV"}}, "failed": {"a barrier's change between two contacts on one III–V crystal": "an error in a change of 0.22 eV, against a bar of 0.40 and 0.17 for predicting no change", "a barrier's change between two nitrides or other such compounds on Si or Ge": "an error in a change of 0.36 eV, against a bar of 0.40 and 0.26 for predicting no change"}}, "notes": ["arsenic's chemical potential is against its layers as r²SCAN relaxed them, which lie much further apart than in grey arsenic", "every interface is clean and at 0 K; the search lets the outer 3 to 4 Å of each crystal mix, which for a reactive metal can take up most or all of the contact, as that may be only 11 Å thick", "the search is short and can miss the lowest arrangement, and the barriers have no image lowering or band bending", "the k-mesh is shifted to leave out the zone's centre, so states at a band's very edge aren't sampled; a negative barrier means that the Fermi level lies in the band, and its size is rough", "VASP supplied the band edges' small steps from the k-mesh to the true extrema, and the spin–orbit shift"], "caution": "Some of these results are doubtful; see the notes after them.", "electron_barrier_eV": -0.62, "hole_barrier_eV": 0.87, "hse06_band_gap_eV": 0.25, "interface_energy_J_per_m2": -4.54, "interface_energy_with_no_reservoir_J_per_m2": -4.3, "values_are": "means over the cells", "cells_without_a_result": 0, "barrier_standard_error_eV": 0.29, "barrier_standard_error_is": "from the difference between a cell's two interfaces", "chemical_potentials_against_the_elements_eV": {"In": -0.39, "As": -0.39, "La": 0.0}, "cells": [{"contact_face": "(110)", "contact_strains_percent": [-5.6, -5.6], "area_angstrom2": 52.8, "formula": "As30In26La22", "electron_barrier_eV": -0.62, "hole_barrier_eV": 0.87, "interface_energy_J_per_m2": -4.54, "rough_electron_barriers_at_the_semiconductors_upper_and_lower_faces_from_the_field_in_its_middle_eV": [-0.33, -0.91], "depth_of_the_deepest_atom_whose_bonding_differs_from_the_bulks_angstrom": 4.2, "k_mesh": [4, 4, 1], "largest_force_eV_per_angstrom": 0.101, "relaxation_settled": true, "thickest_mixed_layer_angstrom": 8.3, "contact_atoms": 22, "contact_atoms_over_3.6_angstrom_from_the_semiconductors": 1, "structure_from_the_learned_potential": {"lattice_angstrom": [[0.0, 6.108, 0.0], [-8.638, 0.0, 0.0], [2.105, -2.894, 42.768]], "species": ["In", "In", "La", "As", "In", "La", "As", "La", "As", "As", "La", "La", "As", "In", "La", "In", "As", "As", "In", "As", "As", "In", "In", "In", "As", "In", "As", "In", "As", "In", "As", "In", "As", "In", "As", "In", "As", "In", "As", "In", "As", "In", "As", "In", "As", "In", "As", "In", "As", "In", "As", "In", "As", "La", "La", "As", "In", "In", "La", "As", "La", "As", "In", "La", "As", "La", "As", "La", "As", "La", "La", "La", "La", "La", "La", "La", "La", "La"], "cartesian_positions_angstrom": [[-6.556, 2.457, -18.846], [-0.02, 0.611, -18.115], [-4.62, 4.249, -16.69], [-4.585, 1.157, -17.379], [-7.834, 4.8, -15.846], [-2.18, 0.742, -15.501], [-1.906, 3.745, -15.474], [-6.589, 1.677, -15.203], [-4.445, 0.29, -13.642], [0.05, 0.369, -13.497], [-0.479, 3.594, -12.719], [-3.732, 3.593, -12.822], [-6.412, 3.083, -12.214], [-2.221, 0.318, -11.776], [-6.433, 0.175, -11.326], [-2.173, 2.867, -9.846], [-4.24, 4.701, -9.793], [-0.079, 4.72, -9.79], [-6.491, 3.327, -9.439], [-6.472, 1.434, -7.633], [-2.155, 1.589, -7.563], [-4.23, 6.093, -7.538], [-0.077, 6.096, -7.533], [-2.16, 3.054, -5.399], [-4.319, 4.581, -5.399], [-6.478, 3.054, -5.399], [0.0, 4.581, -5.399], [0.0, 0.0, -3.239], [-2.16, 1.527, -3.239], [-4.319, 0.0, -3.239], [-6.478, 1.527, -3.239], [-6.478, 3.054, -1.08], [0.0, 4.581, -1.08], [-2.16, 3.054, -1.08], [-4.319, 4.581, -1.08], [-4.319, 0.0, 1.08], [-6.478, 1.527, 1.08], [0.0, 0.0, 1.08], [-2.16, 1.527, 1.08], [-2.16, 3.054, 3.239], [-4.319, 4.581, 3.239], [-6.478, 3.054, 3.239], [0.0, 4.581, 3.239], [0.0, 0.0, 5.399], [-2.16, 1.527, 5.399], [-4.319, 0.0, 5.399], [-6.478, 1.527, 5.399], [-6.254, 3.208, 7.388], [-8.599, 4.51, 7.603], [-2.221, 2.988, 7.618], [-4.193, 4.794, 7.672], [-0.407, 0.307, 9.407], [-6.33, 1.544, 9.519], [-3.68, 0.17, 10.394], [-0.136, 3.234, 10.476], [-3.006, 3.171, 10.567], [-5.517, 3.333, 11.385], [-6.896, 5.83, 11.505], [-0.71, 0.106, 13.48], [-0.114, 3.222, 13.543], [-3.122, 2.989, 13.612], [-3.624, -0.095, 13.714], [-6.263, 1.696, 13.779], [-6.149, 4.785, 15.058], [0.03, 6.11, 16.356], [-0.478, 2.983, 16.491], [-3.404, 2.98, 16.565], [-2.97, -0.036, 16.785], [-5.416, 5.105, 18.403], [-2.936, 3.52, 19.565], [-8.317, -0.85, 19.136], [-6.05, 1.983, 17.634], [-4.302, 0.541, 20.822], [-9.246, 1.738, 20.814], [-6.275, 3.897, 21.339], [-3.533, 2.554, 23.112], [-9.631, -1.385, 22.866], [-7.485, 0.839, 24.323]]}, "structure_relaxed_in_r2scan": {"lattice_angstrom": [[0.0, 6.108, 0.0], [-8.638, 0.0, 0.0], [2.506, -1.882, 43.181]], "species": ["In", "In", "La", "As", "In", "La", "As", "La", "As", "As", "La", "La", "As", "In", "La", "In", "As", "As", "In", "As", "As", "In", "In", "In", "As", "In", "As", "In", "As", "In", "As", "In", "As", "In", "As", "In", "As", "In", "As", "In", "As", "In", "As", "In", "As", "In", "As", "In", "As", "In", "As", "In", "As", "La", "La", "As", "In", "In", "La", "As", "La", "As", "In", "La", "As", "La", "As", "La", "As", "La", "La", "La", "La", "La", "La", "La", "La", "La"], "cartesian_positions_angstrom": [[-6.736, 2.69, -18.585], [-0.223, 0.69, -18.325], [-4.678, 4.357, -16.552], [-4.657, 1.216, -17.368], [-7.904, 4.794, -16.101], [-2.161, 0.84, -15.559], [-1.914, 3.835, -15.52], [-6.602, 1.677, -15.139], [-4.391, 0.309, -13.658], [-0.087, 0.575, -13.389], [-0.472, 3.69, -12.758], [-3.652, 3.599, -12.806], [-6.383, 3.117, -12.226], [-2.254, 0.377, -11.696], [-6.403, 0.154, -11.397], [-2.164, 2.902, -9.843], [-4.25, 4.678, -9.771], [-0.088, 4.724, -9.785], [-6.507, 3.325, -9.447], [-6.478, 1.445, -7.594], [-2.155, 1.586, -7.558], [-4.234, 6.092, -7.558], [-0.074, 6.098, -7.547], [-2.16, 3.054, -5.399], [-4.319, 4.581, -5.399], [-6.478, 3.054, -5.399], [0.0, 4.581, -5.399], [0.0, 0.0, -3.239], [-2.16, 1.527, -3.239], [-4.319, 0.0, -3.239], [-6.478, 1.527, -3.239], [-6.478, 3.054, -1.08], [0.0, 4.581, -1.08], [-2.16, 3.054, -1.08], [-4.319, 4.581, -1.08], [-4.319, 0.0, 1.08], [-6.478, 1.527, 1.08], [0.0, 0.0, 1.08], [-2.16, 1.527, 1.08], [-2.16, 3.054, 3.239], [-4.319, 4.581, 3.239], [-6.478, 3.054, 3.239], [0.0, 4.581, 3.239], [0.0, 0.0, 5.399], [-2.16, 1.527, 5.399], [-4.319, 0.0, 5.399], [-6.478, 1.527, 5.399], [-6.36, 3.253, 7.462], [-8.664, 4.659, 7.638], [-2.137, 2.92, 7.63], [-4.177, 4.718, 7.687], [-0.936, 0.518, 9.277], [-6.909, 1.627, 9.594], [-4.184, 0.202, 10.451], [-0.681, 3.491, 10.72], [-3.552, 3.2, 10.892], [-6.102, 3.486, 11.404], [-7.432, 6.081, 11.735], [-1.209, 0.276, 13.72], [-0.86, 3.381, 13.772], [-3.846, 3.15, 13.905], [-4.13, 0.074, 13.91], [-7.028, 2.186, 13.987], [-6.648, 5.297, 15.446], [-0.516, 6.242, 16.676], [-0.874, 3.119, 16.759], [-3.783, 3.266, 16.881], [-3.492, 0.189, 17.024], [-5.86, 5.591, 18.793], [-3.324, 3.96, 19.862], [-8.824, -0.191, 19.617], [-6.399, 2.487, 18.071], [-4.604, 0.956, 21.238], [-9.467, 2.604, 21.052], [-6.436, 4.016, 21.498], [-3.53, 3.751, 23.485], [-9.472, -0.363, 23.211], [-7.391, 1.906, 24.56]]}}], "notes_on_the_results": {"notes": ["in cell 1 the two interfaces together are rich in the semiconductor's anions, as the search could choose among a face's endings and add atoms; a real contact with fewer to draw on could have another barrier", "at electron barriers under 0.11 eV the Fermi level is inside r²SCAN's own conduction band, whose electrons may hold the barrier up", "in its cell the two crystals have mixed, so the interface isn't abrupt: the barrier there is that of the mixed layer found, and not of the contact's own crystal and face, and the interface energy includes the heat of that reaction, as far as this thin cell and short search let it go", "the search could add or remove atoms at the chemical potentials given, as if from a reservoir, and the interface energy includes what that gained; had the two crystals been their only source, with pure elements left over, the same cells would give −4.30 J/m², or less if those elements reacted in turn", "in cell 1 the thin contact has sheared, changed its structure or lost its order, as most atoms in its middle have left its crystal's sites, and the interface energy includes what that gained"]}, "run_times": ["structure search with the learned potential PET-MAD, 3 runs (78 to 108 atoms): 438 to 878 s each on 16 vCPUs (AMD EPYC).", "r²SCAN relaxation in our DFT code (78 atoms): 493 s on 16 vCPUs (AMD EPYC).", "r²SCAN single point in our DFT code (78 atoms): 469 s on 16 vCPUs (AMD EPYC)."]}